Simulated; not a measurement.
{"formula": "Sr3PBr3", "space_group": "I4_132", "property": "relaxed structure and formation energy", "method": {"name": "r²SCAN+rVV10", "program": "dft"}, "notes": ["A learned potential took the relaxation's first steps, and DFT finished it. No distortion of lower symmetry was looked for, except any that an order of spins or orbitals brings, so the crystal may be unstable against one.", "The hull is built from a list of measured and predicted phases of these elements, in the same method. Most of those were relaxed by a learned potential and then loosely by DFT, which in a few left the potential's cell as it was.", "The gap in r²SCAN+rVV10 is typically 20 to 30% too narrow, by our tests."], "caution": "Some of these results are doubtful; see the notes after them.", "structure": {"cell": {"a": 12.379}, "sites": [["Sr", "24g", 0.125, 0.1173, 0.3673], ["P", "8a", 0.125, 0.125, 0.125], ["Br", "24h", 0.125, 0.376, 0.874]], "relaxed_in": "r²SCAN+rVV10", "before_relaxation": {"source": "a guess, made by putting other elements into another crystal's structure, and relaxing or resizing it with learned potentials", "space_group": "I4_132", "cell": {"a": 12.477}, "sites": [["Sr", "24g", 0.125, 0.1164, 0.3664], ["P", "8a", 0.125, 0.125, 0.125], ["Br", "24h", 0.125, 0.3746, 0.8754]]}}, "values": {"formation_energy_eV_per_atom": -2.089, "energy_above_hull_meV_per_atom": 0, "cohesive_energy_eV_per_atom": 4.06, "band_gap_eV": 2.22, "gap_is_direct": false, "least_direct_gap_eV": 2.25, "density_g_per_cm3": 3.74, "volume_Å3_per_atom": 33.88, "magnetic_order": "none", "dimensions_of_bonding": 3, "is_polar": false, "nearest_neighbours_Å": {"Sr–P": 3.0, "Sr–Br": 3.11}, "neighbours": {"Sr": "2 P at 3.00 Å and 4 Br (2 at 3.11 and 2 at 3.19 Å) [SrP₂Br₄ octahedron, angles 86 to 94°]", "P": "6 Sr at 3.00 Å", "Br": "4 Sr (2 at 3.11 and 2 at 3.19 Å)"}, "lowest_mixture_of_other_formulas": [{"formula": "Sr2PBr", "space_group": "R-3m", "share_of_atoms": 0.571, "formation_energy_eV_per_atom": -1.83, "structure_is_from": "Alexandria"}, {"formula": "SrBr2", "space_group": "P4/n", "share_of_atoms": 0.429, "formation_energy_eV_per_atom": -2.424, "structure_is_from": "the Materials Project"}], "energy_above_that_mixture_meV_per_atom": -4}, "notes_on_the_results": {"notes": ["Through its 2 P and 4 Br, Sr shares edges with 9 Sr, and corners with 4 Sr (Sr–P/Br–Sr 177°).", "The formation energy is relative to fcc Sr (ferromagnetic in r²SCAN+rVV10, unlike the real metal; the moments lower that metal by about 8 meV per Sr atom), black P (measured enthalpies usually start from red P or else from white P, which lies higher) and solid Br₂.", "Learned potentials relaxed some other structures of this formula and put them higher, and DFT didn't calculate them, so one may still be lower. The nearest is in space group Pm-3m, and is estimated to lie about 15 meV per atom higher.", "The relaxed crystal is itself among the listed phases, one built by analogy with a form of Ca₃PI₃.", "No moments survive from a start with parallel spins.", "The band gap is indirect, from H to Γ. The least direct gap lies at Γ."], "on_the_method": {"known_error": "On compounds with a large volume per atom in our tests, it missed measured formation enthalpies by 0.06 eV per atom and volumes by 1.7% on average. Its competing phases and elements may have used any of our builds. Put on one zero, their energies agreed within 0.13 meV per atom in nine of ten, but about one magnetic run in fifty ended in another state."}}, "run_times": {"relaxation_and_ground_state": ["The learned potential PET-MAD, first guess at the structure, which DFT may not use (28 atoms): 15 s on 4 vCPUs (AMD EPYC).", "r²SCAN+rVV10 single point, 2 runs (28 atoms): 11 s (3×3×3 k-mesh, spin-polarised) and 16 s (4×4×4 k-mesh) on 16 vCPUs.", "r²SCAN+rVV10 relaxation (28 atoms, 3×3×3 k-mesh, 4 steps): 27 s on 16 vCPUs (Intel Xeon).", "r²SCAN+rVV10 single point with band energies, 2 runs (28 atoms, 3×3×3 k-mesh): 13 s (bands at 4 k-points) and 19 s (bands at 8 k-points) on 16 vCPUs (Intel Xeon).", "Together these used 24 vCPU-minutes."]}}